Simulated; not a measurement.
{"formula": "LaFe2P2", "space_group": "I4/mmm", "property": "surface energy and work function", "of": {"face": "(1 0 3)", "termination": "Fe, with P at 0.48 Å beneath it as cut"}, "method": {"name": "r²SCAN on a slab", "program": "dft", "known_error": "In our r²SCAN tests on four faces of Fe and Ni, work functions were 0.25 to 1.0 eV too low, and Fe's mean surface energy matched measurement; other magnets' are untested."}, "notes": ["The slab was started in the crystal's magnetic order, and no other was tried at the face.", "The surface stress is rough: in our test on one face of a metal, it went from 0.8 to 1.9 N/m with the mesh and the thickness.", "The moments are sizes, for each element's outermost atoms, however deep those lie. Each is within a sphere whose radius is about 0.4 of its atom's shortest bond, so a change in that bond at the face changes the value by that alone.", "The cut breaks 19.3 La–Fe (3.48 Å), 12.9 La–P (3.13 to 3.19 Å), 6.4 Fe–Fe (2.65 to 2.73 Å), 6.4 Fe–P (2.28 Å) and 3.2 La–La (3.81 Å) bonds per nm², for the two new faces together.", "The slab is bare and stoichiometric. A learned potential (PET-OMat) chose its cut and starting positions, from which r²SCAN relaxed it. A reconstruction may have been missed, and no other thickness was tried.", "The remaining notes are on the crystal's structure and ground state.", "r²SCAN puts the magnetic metals Cr, Fe and Co too low in energy beside many of their compounds, so one that has been made can seem unstable, most of all where that element is among its competing phases.", "In square sheets of Fe in tetrahedra, r²SCAN gives moments that are too large, and often a gap. Real crystals with such sheets are mostly metals, with smaller moments or, as in FeSe and LiFeAs, no magnetic order.", "r²SCAN can give a metal moments that are too large, or that the real one lacks, and can choose the wrong order."], "caution": "The crystal's structure or ground state is in some doubt; see the notes after the results.", "values": {"surface_energy_J_per_m2": 1.01, "work_function_eV": 3.71, "tensile_surface_stress_averaged_over_directions_N_per_m": 0.2, "outer_atoms_move_out_from_slab_middle_A": {"Fe": -0.27}, "moment_within_spheres_of_topmost_atoms_μB": {"Fe": 2.55}, "their_moment_within_spheres_in_the_crystal_μB": {"Fe": 2.34}}, "structure": {"cell": {"a": 3.807, "c": 11.661}, "sites": [["La", "2a", 0, 0, 0], ["Fe", "4d", 0, 0.5, 0.25], ["P", "4e", 0, 0, 0.3578]], "relaxed_in": "r²SCAN", "starting_structure": "a calculated one from the Materials Project", "slab": {"atoms": 40, "thickness_A": 10.9, "surface_cell": {"a": 7.61, "b": 8.34, "gamma": 78.0}}}, "ground_state": {"method": "r²SCAN", "program": "dft", "energy_above_hull_meV_per_atom": 7, "magnetic_order": "antiferromagnetic"}, "notes_on_the_results": {"notes": ["The remaining notes are on the crystal's structure and ground state.", "In its magnetic order, a distortion strains the crystal by up to 1.5%, which is averaged out in the structure that is given."]}, "run_times": {"this_property": ["The learned potential PET-OMat, first guess at the structure, which DFT may not use (10 atoms): 9 s on 4 vCPUs (AMD EPYC).", "The learned potential PET-OMat, screening and relaxations of candidate slabs, 3 runs (at most 96 atoms): from 37 s (1 face) to 2.7 min (12 faces) on 16 vCPUs, summing to 4.2 min.", "r²SCAN relaxation in a fixed cell, 4 runs (spin-polarised, cell with vacuum): from 28 s (20 atoms, 49 k-points, 5 steps) to 2.0 min (40 atoms, 28 k-points, 4 steps) on 16 vCPUs (AMD EPYC), summing to 4.8 min.", "r²SCAN single point, 8 runs (spin-polarised): from 35 s (10 atoms, 1,320 k-points) to 1.9 min (40 atoms, 56 k-points, cell with vacuum) on 16 vCPUs (AMD EPYC), summing to 8.4 min.", "Together these used 4.7 vCPU-hours.", "These runs were for 4 cuts of its faces together."]}}